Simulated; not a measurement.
{"formula": "CaCr2O4", "space_group": "Fd-3m", "property": "refractive index and optical absorption", "method": {"name": "r²SCAN+U by independent particles, moved to HSE06's gap, without excitons, local fields, phonons or spin–orbit coupling", "program": "dft", "known_error": "We have no test on magnets, and in our tests on 54 other crystals with direct gaps over 1.2 eV, it missed the refractive index measured below the gap by 3% on average."}, "notes": ["In a magnet one shift for all transitions is crude, and those within an ion's own shell, which colour many such crystals, are missing.", "The onsets share the error of HSE06's gap. In our tests on 44 magnetic insulators of 3d metals, HSE06 missed the measured gap, mostly an edge of absorption, by 0.7 eV on average, and was usually too wide.", "The remaining notes are on the crystal's structure and ground state.", "In our tests on oxides, the gap in r²SCAN with a U missed measured ones by 0.5 eV on average, and was about as often too wide as too narrow.", "r²SCAN+U can choose the wrong magnetic order, or give one to a crystal that really has none."], "structure": {"origin_choice": 2, "cell": {"a": 8.694}, "sites": [["Ca", "8a", 0.125, 0.125, 0.125], ["Cr", "16d", 0.5, 0.5, 0.5], ["O", "32e", 0.2692, 0.2692, 0.2692]], "relaxed_in": "r²SCAN+U (U = 1 eV on Cr)", "starting_structure": "a calculated one from the Open Quantum Materials Database"}, "values": {"refractive_index_at_long_wavelengths": 2.0, "electronic_permittivity": 4.0, "refractive_index_at_589_nm": 2.04, "abbe_number": 32, "onset_of_direct_absorption_at_1_per_μm_eV": 4.52, "onset_above_band_gap_eV": 0.25, "onset_of_direct_absorption_at_10_per_μm_eV": 4.94, "direct_absorption_at_589_nm_per_μm": 0, "efficiency_of_an_ideal_solar_cell_0.5_μm_thick_by_direct_absorption_percent": 0.0}, "ground_state": {"method": "r²SCAN+U", "program": "dft", "energy_above_hull_meV_per_atom": 67, "magnetic_order": "ferromagnetic"}, "notes_on_the_results": {"notes": ["Every transition is moved up by 1.47 eV, which makes the least direct gap 4.49 eV, as in HSE06. The band gap in HSE06 is 4.26 eV, and without a phonon or the flip of a spin nothing is absorbed between the two.", "The transition across r²SCAN+U's least direct gap, at X, is weak: its Kane energy 2|p|²/m is 0.02 eV, as a mean over polarisations. Several states lie at each end, and the Kane energy is summed over those at one end. The first transition at that point whose mean Kane energy is 1 eV or more lies 1.44 eV higher.", "Up to 11 eV, the mean ε₂, smoothed by 0.1 eV, has peaks of 2.3 at 5.9 eV, 5.5 at 7.2 eV, 7.2 at 8.6 eV and 6.0 at 9.7 eV.", "The remaining notes are on the crystal's structure and ground state.", "The crystal lies 67 meV per atom above another structure of this formula, a measured one (COD 2002210) in space group Pnma."]}, "run_times": {"this_property": ["HSE06 single point (14 atoms, 4×4×4 k-mesh, spin-polarised): 18 s on 16 vCPUs (AMD EPYC).", "r²SCAN+U single point with independent-particle optics (14 atoms, 6×6×6 k-mesh, 136 bands, k·p interpolation between the k-points, spin-polarised): 53 s on 4 vCPUs (AMD EPYC).", "r²SCAN+U single point with independent-particle optics (14 atoms, 6×6×6 k-mesh, 1 k-point for the optics, 52 empty bands, spin-polarised): 27 s on 4 vCPUs (AMD EPYC).", "Together these used 10 vCPU-minutes."]}}